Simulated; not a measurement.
{"formula": "KDyGe2O6", "space_group": "C2/c", "property": "relaxed structure and formation energy", "method": {"name": "r²SCAN", "program": "our DFT code", "known_error": "On compounds of trivalent lanthanides with 4f in the core in our tests, it missed measured volumes by 1.5% and five formation enthalpies by 0.1 eV per atom on average. Its competing phases and elements may have used any of our builds. Put on one zero, their energies agreed within 0.13 meV per atom in nine of ten, but about one magnetic run in fifty ended in another state."}, "notes": ["A learned potential took the relaxation's first steps, and DFT finished it. No distortion of lower symmetry was looked for, except any that an order of spins or orbitals brings, so the crystal may be unstable against one.", "The hull is built from a list of measured and predicted phases of these elements, in the same method. Most of those were relaxed by a learned potential and then loosely by DFT, which in a few left the potential's cell as it was.", "A label such as O1 counts that element's sites, in the structure's order.", "The formation energy is relative to bcc K, hcp Dy (taken without spin, though weak 5d moments would lower that metal by about 20 meV per atom in r²SCAN with 4f frozen), diamond Ge and O₂ molecules.", "Our list of phases has no other structure of this formula, so none was compared.", "Dy is calculated as trivalent, with its 4f electrons held in the core, so their moment and levels are left out. Its PAW file is pslibrary's, regenerated with an added f projector that was set by agreement with VASP.", "Holding 4f in the core leaves false steps in formation energy from one lanthanide to the next. In our tests against measurement, and relative to La₂O₃, the sesquioxides in plain r²SCAN are bound too weakly by 0.4 eV for each Pr, 0.25 for Nd and 0.1 for Sm, and too strongly by up to 0.1 for Tb to Er and 0.2 for Tm. Gd's and Lu's, with 4f in the valence, are 0.15 and 0.2 too weak on that scale. The steps are smaller in alloys. The energy above the hull mostly cancels these steps. A frozen 4f shell overstates the lanthanides' contraction. In our r²SCAN tests against measured cells, insulators' volumes were typically 2% too large with Pr or Nd and 1 to 2% too small with Dy to Tm, against 0.5% too large with Y, La or Lu.", "The gap in r²SCAN is usually too narrow, but the 4f levels that are left out, above all Pr's and Tb's, can really lie inside a wide gap, and make the real one narrower still."], "structure": {"cell": {"a": 10.556, "b": 9.882, "c": 5.676, "beta": 103.88}, "sites": [["K", "4e", 0, 0.1806, 0.25], ["Dy", "4e", 0, 0.6094, 0.25], ["Ge", "8f", 0.2169, 0.0863, 0.7823], ["O", "8f", 0.1134, 0.4284, 0.1371], ["O", "8f", 0.1531, 0.0159, 0.0197], ["O", "8f", 0.1486, 0.2436, 0.7149]], "relaxed_in": "r²SCAN", "before_relaxation": {"source": "a calculated one from the Open Quantum Materials Database", "space_group": "C2/c", "cell": {"a": 10.505, "b": 9.715, "c": 5.658, "beta": 104.25}, "sites": [["K", "4e", 0, 0.182, 0.25], ["Dy", "4e", 0, 0.6089, 0.25], ["Ge", "8f", 0.2163, 0.0873, 0.7774], ["O", "8f", 0.1123, 0.4256, 0.1397], ["O", "8f", 0.1492, 0.0203, 0.0166], ["O", "8f", 0.1503, 0.2485, 0.7034]]}}, "values": {"formation_energy_eV_per_atom": -2.455, "energy_above_hull_meV_per_atom": 0, "band_gap_eV": 4.3, "gap_is_direct": true, "least_direct_gap_eV": 4.3, "density_g_per_cm3": 5.12, "volume_Å3_per_atom": 14.37, "magnetic_order_without_4f_moments": "none", "dimensions_of_bonding": 3, "is_polar": false, "nearest_neighbours_Å": {"Ge–O": 1.72, "Dy–O": 2.18, "K–O": 2.75}, "neighbours": {"K": "8 O at 2.75 to 2.87 Å", "Dy": "6 O (2 at 2.18, 2 at 2.27 and 2 at 2.33 Å) [DyO₆ octahedron, angles 78 to 104°]", "Ge": "4 O (1 at 1.72, 1 at 1.75 and 2 at 1.79 Å) [GeO₄ tetrahedron, angles 106 to 119°]", "O1": "1 Ge at 1.75 Å, 2 Dy at 2.27 and 2.33 Å and 1 K at 2.87 Å", "O2": "2 Ge at 1.79 Å (135° apart) and 2 K at 2.75 and 2.83 Å", "O3": "1 Ge at 1.72 Å, 1 Dy at 2.18 Å and 1 K at 2.80 Å"}, "shortest_distances_of_other_pairs_Å": {"Ge–Ge": 3.31, "K–Ge": 3.45, "Dy–Ge": 3.5, "K–Dy": 3.52, "Dy–Dy": 3.57}, "lowest_mixture_of_other_formulas": [{"formula": "Dy2Ge2O7", "space_group": "Fd-3m", "share_of_atoms": 0.55, "formation_energy_eV_per_atom": -2.874, "structure_is_from": "the Materials Project"}, {"formula": "K2Ge4O9", "space_group": "P-3c1", "share_of_atoms": 0.25, "formation_energy_eV_per_atom": -1.929}, {"formula": "K2GeO3", "space_group": "Cmce", "share_of_atoms": 0.2, "formation_energy_eV_per_atom": -1.932, "structure_is_by_analogy": true}], "energy_above_that_mixture_meV_per_atom": -6}, "notes_on_the_results": {"notes": ["Through its 6 O, Dy shares edges with 2 Dy, and corners with 6 Ge. Through its 4 O, Ge shares corners with 3 Dy and 2 Ge (Ge–O–Ge 135°). That count leaves out K.", "The relaxed crystal is itself among the listed phases, one from OQMD.", "No moments survive from a start with parallel spins.", "The band gap is direct, at Γ."]}, "run_times": {"relaxation_and_ground_state": ["The learned potential PET-OMat, first guess at the structure, which DFT may not use (20 atoms): 12 s on 4 vCPUs (AMD EPYC).", "Our DFT code, r²SCAN single point (20 atoms, 36 k-points, spin-polarised): 33 s on 4 vCPUs (Intel Xeon).", "Our DFT code, r²SCAN single point (20 atoms, 144 k-points): 7 s on 16 vCPUs (AMD EPYC).", "Our DFT code, r²SCAN relaxation (20 atoms, 36 k-points, 6 steps): 12 s on 16 vCPUs (Intel Xeon).", "Our DFT code, r²SCAN single point with band energies (20 atoms, 36 k-points, bands at 90 k-points): 16 s on 16 vCPUs (Intel Xeon).", "Our DFT code, r²SCAN single point with band energies (20 atoms, 36 k-points, bands at 24 k-points): 49 s on 4 vCPUs (Intel Xeon).", "Together these used 16 vCPU-minutes."]}}